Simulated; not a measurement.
{"formula": "Cs6NbP4", "space_group": "P6_3mc", "property": "Bader charges", "method": {"name": "r²SCAN+rVV10, with Bader's analysis of the density", "program": "our DFT code", "known_error": "In our tests on over 100 crystals, our DFT code's and VASP's mean charges of an element differed by 0.01 e in the median, and by about 0.3 e at most, in perchlorates, where our DFT code's match a calculation with all the electrons."}, "notes": ["A Bader charge is not an oxidation state: in a salt it's usually smaller, and in an alloy it also counts how the atoms share the space.", "Our own script averages the atoms' charges, and gives any maximum of the density on a bond between two like atoms of a non-metal or metalloid to those atoms.", "Electrons between the atoms, as in an electride, count as an atom's unless the density has a maximum there."], "caution": "The crystal's structure or ground state is in some doubt; see the notes after the results.", "structure": {"cell": {"a": 10.773, "c": 8.72}, "sites": [["Cs", "6c", 0.1441, 0.8559, 0], ["Cs", "6c", 0.4634, 0.5366, 0.3096], ["Nb", "2b", "1/3", "2/3", 0.7092], ["P", "2b", "1/3", "2/3", 0.9823], ["P", "6c", 0.2107, 0.7893, 0.6231]], "relaxed_in": "r²SCAN+rVV10", "starting_structure": "a calculated one from the Alexandria database"}, "values": {"mean_charges_e": {"Cs": 0.71, "Nb": 1.46, "P": -1.43}, "mean_basin_volumes_Å3": {"Cs": 40.1, "Nb": 16.3, "P": 41.3}}, "ground_state": {"method": "r²SCAN+rVV10", "program": "our DFT code", "energy_above_hull_meV_per_atom": 0, "magnetic_order": "ferromagnetic", "kind_of_order_is_decided_in_this_method": false}, "notes_on_the_results": {"notes": ["The basins leave out 4% of the cell, where the density is under 0.001 electrons per bohr³.", "The remaining notes are on the crystal's structure and ground state.", "The magnetic order is undecided, since a rougher run with opposed spins, which are slight within the atomic spheres, ended near or below parallel spins and wasn't followed up. DFT often gives a metal weak moments that the real one lacks, so this one's may not be real.", "The ground state's Fermi level lies about 0.4 eV below a gap of about 0.7 eV, with 2 holes between them for every 22 atoms."]}, "run_times": {"this_property": ["Our DFT code, r²SCAN+rVV10 single point with Bader charges (22 atoms, 150 k-points, spin-polarised): 2.7 min on 16 vCPUs (Intel Xeon)."]}}